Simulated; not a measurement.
{"material": "amorphous SiO₂/largely crystalline HfO₂ with an oxide layer of 75% Gd and 25% Ca", "family": "dipole layers between amorphous silica and largely crystalline hafnia", "design": {"dopant": "Gd", "codopant": "Ca", "share": 25}, "added_cations_1e14_per_cm2": {"Ca": 1.81, "Gd": 5.44}, "method": "Learned potentials made this structure. NEP89 quenched the two films, and PET-MAD relaxed them, and then, with every mass set to 25 u, melted the middle of the stack at 5000 K, held it at 3200 K for 4.5 ps, cooled it to 1400 K in 9 ps and then to 100 K, and relaxed it. r²SCAN in VASP at 420 eV (PAW, Γ point, dipole correction) then relaxed it for up to 12 steps, towards 0.12 eV/Å. Atoms tagged 0 stayed where the potentials put them, and those tagged 2 moved as one body. A threshold shift is the vacuum step of a blank, which is the same stack with a layer of HfO₂, less this stack's. The learned potential is poor for open 4f shells, so it melted Y in place of Gd, and only the DFT relaxation tells the two apart. There Gd is trivalent, with its 4f electrons held in the core, so their levels are left out of the gap. Our DFT code has no PAW file of Eu, Gd or Yb with 4f in the core, so VASP calculated these cells. The undoped ones are our DFT code's.", "check_against_measurements": "This method missed its check: for six elements, differences between mean shifts were 0.32 V off, where 0.25 was allowed and predicting no change gives 0.44. That supports a large change's direction, and not its size. The other quantities are unchecked. No measured shift was compared for Ca. Measured with Gd alone, in other stacks: about −0.35 V from a cap of unknown dose, though +0.11 V without the gate's silicon overlayer (Caraveo-Frescas et al., Applied Physics Letters, 2012).", "limits": "There is no silicon channel, gate metal or fixed charge, and the layer was put at the interface by hand. The potentials have no explicit long-range electrostatics. PET-MAD's energies favour large dipoles more than r²SCAN's do, so it probably exaggerates differences between layers. The slab's free faces can set its gap. The melt's height is fixed by an assumed volume for each oxide, which the added thickness mostly repeats.", "note": "This is one small glass. Its step scatters from glass to glass by 0.6 to 1.2 V, depending on the layer, so only the mean of many is a prediction. A state's shares are of its weight inside VASP's PAW spheres, and another division would give other shares.", "zero_of_the_shifts": "The blank only adds HfO₂ to HfO₂, which should shift nothing, yet its vacuum step lies 0.26 ± 0.05 V from that of the stack with no layer, for an unknown cause. So the zero of these shifts is unsure by about that much, and those from the blank were mostly more negative than the measured ones.", "threshold_shift_of_all_cells_V": {"mean": -0.67, "standard_error": 0.079, "cells": 127, "mean_from_the_stack_with_no_layer": -0.409}, "r2SCAN": {"vacuum_step_hafnia_less_silica_eV": -2.174, "slab_gap_eV": 2.908, "highest_filled_state_shares": {"O": 0.96, "Si": 0.02, "Hf": 0.0, "Ca": 0.02, "Gd": 0.0}, "lowest_empty_state_shares": {"O": 0.18, "Si": 0.0, "Hf": 0.81, "Ca": 0.0, "Gd": 0.01}, "threshold_shift_V": 0.499, "largest_force_left_eV_per_angstrom": 0.09, "dopants": {"Ca": {"effective_coordination_number": 4.09, "oxygen_bond_angstrom": 2.304, "share_of_its_oxygens_on_Si": 0.4, "share_of_its_oxygens_on_Hf": 0.6}, "Gd": {"effective_coordination_number": 5.02, "oxygen_bond_angstrom": 2.277, "share_of_its_oxygens_on_Si": 0.5, "share_of_its_oxygens_on_Hf": 0.54}}, "Si_O_Si_bridges": 42, "oxygens_on_one_Si": 12, "O_O_bonds": 0}, "structure_from_the_learned_potentials": {"cell_angstrom": [10.5, 10.5, 29.0], "elements": "O O O Si O O O Si Si Si O O O O Si O O O O O O O O O O Si Si O O O Si Si O Si O O Si O O O Si Si Si O Si O O Si O O O O O O O O Si O Si O O Si Si O Si O Si Si O Si O O O Hf O O Hf O O Hf O O O Hf O O Hf Hf Hf O O Hf Hf O O O Hf Hf O O O O O O O Hf O Hf Hf Hf O O O O O O O Hf O O Hf O O Hf O Hf O O O Hf Hf O Hf O O O O O O O O Hf Hf O O O O Ca Gd Gd Gd O Gd O O O Gd O O Ca O Gd O", "tags": "1001110110101101100000101001101011100010000010100111001000101100001101112212211111121222211122112122221221111212122211112211211111112121122221211111111111111111111", "positions_angstrom": [[4.153, 7.636, 14.181], [8.244, 7.063, 5.084], [1.873, 1.411, 6.903], [0.606, 3.813, 12.058], [4.183, 6.099, 11.971], [2.558, 6.267, 9.988], [1.326, 9.439, 7.172], [8.227, 5.334, 10.713], [10.061, 1.983, 9.727], [7.905, 9.722, 8.379], [6.344, 1.799, 11.98], [9.821, 8.393, 6.362], [3.652, 4.949, 14.232], [0.459, 3.026, 10.656], [4.308, 3.884, 6.292], [0.222, 0.592, 10.177], [6.041, 2.968, 9.632], [9.495, 9.501, 8.709], [7.973, 9.884, 5.168], [5.726, 4.216, 5.569], [7.394, 2.097, 5.436], [3.8, 10.243, 7.397], [7.764, 5.02, 16.285], [7.485, 3.846, 7.485], [7.297, 5.794, 9.371], [7.238, 3.66, 5.872], [0.405, 1.994, 6.652], [1.803, 0.002, 12.106], [8.43, 6.642, 11.609], [1.698, 5.361, 7.639], [0.688, 2.332, 14.714], [2.68, 9.256, 8.02], [8.489, 2.055, 10.197], [1.885, 10.045, 13.632], [1.12, 2.848, 13.246], [7.784, 0.582, 7.498], [1.443, 4.853, 6.108], [3.001, 4.612, 5.598], [0.385, 8.557, 11.287], [8.394, 4.509, 5.094], [8.338, 4.94, 8.343], [3.43, 1.327, 7.292], [1.965, 6.646, 8.578], [0.536, 7.417, 8.635], [4.588, 6.088, 13.571], [4.382, 4.26, 7.896], [9.302, 4.639, 9.629], [0.031, 8.687, 7.764], [7.431, 8.528, 7.34], [2.282, 9.591, 9.59], [3.521, 10.218, 13.988], [1.486, 8.544, 14.101], [0.649, 3.451, 6.015], [0.347, 5.81, 5.305], [7.044, 9.649, 9.682], [4.195, 2.248, 6.205], [9.213, 5.822, 5.62], [9.158, 5.789, 7.247], [7.08, 2.605, 10.836], [9.852, 1.128, 5.772], [1.258, 0.733, 14.645], [1.126, 9.874, 10.74], [8.248, 0.815, 5.944], [3.086, 7.684, 7.959], [8.273, 8.459, 5.925], [10.147, 2.132, 8.047], [3.103, 5.274, 11.108], [4.522, 3.276, 9.204], [3.798, 1.894, 8.764], [4.746, 9.096, 13.595], [9.353, 6.674, 14.578], [7.466, 4.114, 11.515], [9.202, 0.974, 21.641], [5.278, 9.811, 22.342], [6.83, 7.388, 15.906], [4.004, 2.668, 23.539], [5.477, 6.131, 22.029], [4.256, 6.311, 16.379], [9.49, 7.794, 21.151], [4.14, 4.157, 19.366], [5.098, 2.517, 19.91], [8.324, 8.884, 17.25], [7.77, 6.304, 18.47], [2.898, 7.694, 23.285], [9.654, 2.624, 15.039], [1.11, 4.344, 21.846], [5.371, 2.598, 21.999], [7.832, 0.931, 23.177], [0.44, 6.34, 21.829], [9.855, 4.706, 12.541], [5.018, 4.177, 17.493], [6.008, 5.988, 17.196], [2.658, 4.347, 23.148], [3.458, 9.649, 23.734], [9.036, 3.914, 21.307], [7.283, 6.708, 20.984], [0.039, 2.542, 22.106], [2.378, 0.702, 20.019], [6.077, 8.079, 22.83], [6.926, 5.919, 23.526], [3.864, 4.251, 21.503], [6.392, 4.317, 21.622], [6.141, 5.829, 13.675], [8.792, 9.452, 23.139], [1.203, 8.289, 22.376], [1.234, 6.148, 18.28], [7.821, 3.037, 18.669], [6.245, 9.307, 16.462], [8.39, 4.634, 19.518], [8.053, 7.553, 22.7], [3.729, 9.898, 19.444], [9.2, 2.601, 23.658], [0.875, 9.894, 19.763], [1.527, 2.677, 23.711], [1.628, 6.102, 23.59], [1.182, 0.685, 22.17], [2.45, 4.357, 18.233], [7.611, 8.158, 19.508], [6.661, 0.665, 17.056], [8.821, 9.742, 19.66], [10.289, 9.781, 21.577], [3.931, 7.721, 21.627], [1.444, 9.412, 16.789], [2.715, 7.825, 16.06], [6.215, 10.488, 23.916], [8.751, 6.908, 16.418], [5.848, 8.002, 18.182], [0.948, 2.248, 20.221], [4.963, 5.964, 19.691], [4.22, 8.044, 19.466], [10.225, 9.666, 17.961], [2.799, 7.513, 18.158], [7.964, 4.245, 23.024], [6.086, 9.11, 20.42], [6.495, 0.87, 21.612], [10.148, 4.726, 18.642], [10.274, 7.437, 17.753], [6.725, 2.684, 23.507], [9.356, 5.977, 23.036], [3.881, 0.872, 21.663], [4.083, 5.959, 23.548], [3.335, 4.296, 16.084], [2.757, 1.067, 23.31], [9.87, 1.071, 17.502], [6.955, 2.876, 14.656], [2.52, 1.546, 18.257], [5.117, 8.954, 12.1], [6.454, 7.931, 10.737], [2.97, 0.656, 16.363], [10.475, 7.007, 12.691], [7.948, 4.737, 13.929], [1.553, 2.982, 15.962], [5.476, 1.646, 13.911], [4.044, 2.412, 15.479], [1.738, 6.033, 16.22], [5.935, 9.858, 14.481], [7.982, 2.411, 16.48], [3.736, 3.941, 10.467], [1.504, 6.444, 20.188], [6.884, 1.0, 19.356], [1.747, 5.008, 11.974], [0.662, 2.769, 18.146], [4.2, 9.296, 16.478]]}, "structure_after_r2SCAN": {"cell_angstrom": [10.5, 10.5, 29.0], "elements": "O O O Si O O O Si Si Si O O O O Si O O O O O O O O O O Si Si O O O Si Si O Si O O Si O O O Si Si Si O Si O O Si O O O O O O O O Si O Si O O Si Si O Si O Si Si O Si O O O Hf O O Hf O O Hf O O O Hf O O Hf Hf Hf O O Hf Hf O O O Hf Hf O O O O O O O Hf O Hf Hf Hf O O O O O O O Hf O O Hf O O Hf O Hf O O O Hf Hf O Hf O O O O O O O O Hf Hf O O O O Ca Gd Gd Gd O Gd O O O Gd O O Ca O Gd O", "tags": "1001110110101101100000101001101011100010000010100111001000101100001101112212211111121222211122112122221221111212122211112211211111112121122221211111111111111111111", "positions_angstrom": [[4.361, 7.37, 14.201], [8.244, 7.063, 5.084], [1.873, 1.411, 6.903], [0.745, 3.638, 12.046], [4.233, 6.017, 11.956], [2.519, 6.226, 10.006], [1.326, 9.439, 7.172], [8.311, 5.226, 10.718], [10.13, 1.922, 9.708], [7.905, 9.722, 8.379], [6.413, 1.649, 11.842], [9.821, 8.393, 6.362], [3.858, 4.674, 14.172], [0.574, 2.959, 10.598], [4.308, 3.884, 6.292], [0.284, 0.54, 10.218], [6.09, 2.937, 9.572], [9.495, 9.501, 8.709], [7.973, 9.884, 5.168], [5.726, 4.216, 5.569], [7.394, 2.097, 5.436], [3.8, 10.243, 7.397], [8.056, 4.695, 16.223], [7.485, 3.846, 7.485], [7.344, 5.773, 9.416], [7.238, 3.66, 5.872], [0.405, 1.994, 6.652], [1.992, -0.13, 12.096], [8.595, 6.502, 11.63], [1.698, 5.361, 7.639], [0.986, 2.089, 14.686], [2.68, 9.256, 8.02], [8.563, 1.976, 10.166], [2.111, 9.812, 13.587], [1.306, 2.643, 13.198], [7.784, 0.582, 7.498], [1.443, 4.853, 6.108], [3.001, 4.612, 5.598], [0.443, 8.51, 11.289], [8.394, 4.509, 5.094], [8.338, 4.94, 8.343], [3.43, 1.327, 7.292], [1.965, 6.646, 8.578], [0.536, 7.417, 8.635], [4.747, 5.846, 13.509], [4.382, 4.26, 7.896], [9.341, 4.568, 9.585], [0.031, 8.687, 7.764], [7.431, 8.528, 7.34], [2.324, 9.57, 9.589], [3.749, 9.931, 13.984], [1.69, 8.304, 13.977], [0.649, 3.451, 6.015], [0.347, 5.81, 5.305], [7.066, 9.654, 9.694], [4.195, 2.248, 6.205], [9.213, 5.822, 5.62], [9.158, 5.789, 7.247], [7.14, 2.516, 10.744], [9.852, 1.128, 5.772], [1.54, 0.497, 14.63], [1.199, 9.82, 10.758], [8.248, 0.815, 5.944], [3.086, 7.684, 7.959], [8.273, 8.459, 5.925], [10.147, 2.132, 8.047], [3.148, 5.224, 11.08], [4.564, 3.251, 9.176], [3.798, 1.894, 8.764], [4.971, 8.817, 13.61], [9.636, 6.425, 14.565], [7.535, 3.995, 11.473], [9.611, 0.549, 21.55], [5.687, 9.386, 22.25], [7.158, 7.054, 15.881], [4.413, 2.243, 23.448], [5.886, 5.706, 21.938], [4.597, 5.935, 16.329], [9.906, 7.366, 21.08], [4.532, 3.726, 19.267], [5.534, 2.119, 19.828], [8.657, 8.512, 17.243], [8.14, 5.948, 18.386], [3.307, 7.269, 23.194], [9.972, 2.33, 15.114], [1.519, 3.919, 21.755], [5.78, 2.173, 21.908], [8.241, 0.506, 23.086], [0.849, 5.915, 21.738], [9.964, 4.468, 12.526], [5.406, 3.799, 17.425], [6.334, 5.639, 17.164], [3.067, 3.922, 23.057], [3.868, 9.224, 23.643], [9.439, 3.493, 21.244], [7.701, 6.263, 20.882], [0.448, 2.117, 22.015], [2.759, 0.316, 19.955], [6.486, 7.654, 22.739], [7.335, 5.494, 23.435], [4.273, 3.826, 21.412], [6.801, 3.892, 21.531], [6.303, 5.62, 13.555], [9.201, 9.027, 23.048], [1.612, 7.864, 22.285], [1.61, 5.785, 18.261], [8.253, 2.758, 18.636], [6.556, 8.948, 16.44], [8.73, 4.345, 19.54], [8.462, 7.128, 22.609], [4.036, 9.457, 19.405], [9.609, 2.176, 23.567], [1.239, 9.524, 19.685], [1.936, 2.252, 23.62], [2.037, 5.678, 23.499], [1.591, 0.26, 22.079], [2.826, 4.023, 18.171], [7.958, 7.767, 19.417], [7.008, 0.283, 17.046], [9.193, 9.314, 19.63], [10.698, 9.356, 21.486], [4.34, 7.296, 21.536], [1.781, 9.054, 16.728], [3.041, 7.496, 16.055], [6.624, 10.063, 23.825], [9.08, 6.57, 16.404], [6.179, 7.629, 18.132], [1.302, 1.835, 20.16], [5.356, 5.544, 19.585], [4.56, 7.62, 19.418], [10.579, 9.272, 17.921], [3.157, 7.148, 18.098], [8.373, 3.82, 22.933], [6.449, 8.673, 20.362], [6.904, 0.445, 21.521], [10.52, 4.445, 18.733], [10.63, 7.073, 17.733], [7.134, 2.259, 23.416], [9.765, 5.552, 22.945], [4.29, 0.447, 21.572], [4.492, 5.534, 23.457], [3.662, 3.995, 16.033], [3.166, 0.642, 23.218], [10.195, 0.659, 17.516], [7.228, 2.582, 14.547], [2.918, 1.251, 18.252], [5.32, 8.737, 12.11], [6.666, 7.834, 10.683], [3.32, 0.343, 16.326], [10.698, 6.84, 12.642], [8.124, 4.535, 13.872], [1.888, 2.73, 15.91], [5.723, 1.334, 13.803], [4.364, 2.139, 15.43], [2.06, 5.718, 16.207], [6.19, 9.53, 14.486], [8.216, 2.137, 16.411], [3.792, 3.907, 10.442], [1.999, 6.074, 20.157], [7.473, 0.642, 19.307], [1.835, 4.891, 11.992], [0.941, 2.424, 18.096], [4.529, 8.945, 16.467]]}, "run_times": ["melt and quench of 2 cells with the learned potential PET-MAD, 64 runs (163 atoms): 2,271 to 5,568 s each on 4 vCPUs (AMD EPYC, Intel Xeon).", "r²SCAN relaxation in VASP, 127 runs (163 atoms): 936 to 10,244 s each on 16 vCPUs (AMD EPYC, Intel Xeon).", "HSE06 single point in VASP, 4 runs (163 atoms): 1,462 to 2,427 s each on 16 vCPUs (AMD EPYC, Intel Xeon)."]}